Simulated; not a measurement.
{"material": "ZrO2 with Y on 6.25% of the cation sites, Gd on 6.25% of the cation sites and compensating vacancies on 3.12% of the O sites, stress-free", "series": ["ZrO2 with 2 X on cation sites, 2 Gd on cation sites and 2 anion vacancies, in a cell of 32 formula units, stress-free: the element X changes", "Fluorite oxides with 2 Y on cation sites, 2 Gd on cation sites and 2 anion vacancies, in a cell of 32 formula units, stress-free: the host changes", "ZrO2 with n Y on cation sites, n Gd on cation sites and n anion vacancies, in a cell of 32 formula units, stress-free: the number n changes", "ZrO2 with 2 Y on cation sites, 2 X on cation sites and 2 anion vacancies, in a cell of 32 formula units, stress-free: the element X changes"], "method": "Plane-wave PAW DFT in our DFT code, with static nuclei, in a neutral periodic cell of 32 formula units, Zr28Y2Gd2O62. Structures were searched with the learned potential PET-MAD, which also proposed the steps, and relaxed on r²SCAN+rVV10's forces at the k-point (¼, ¼, ¼). Values in r²SCAN, PBEsol and LDA are each relaxed again in that functional, on its own lattice, and HSE06's are single points on the r²SCAN+rVV10 structures. Energies, gaps and charges are taken on four k-points that include Γ, after a search for lower electronic states, which also tries spin in the main method, and in the others if the gap is narrow. A gap is between the last filled and the first empty level there, a defect's included. The smooth cutoff is centred at 570 eV, or 510 eV in HSE06. The cell's edges are free and its angles held, but for the monoclinic phase's own. The polar phase's long axis is a, its polar and spacer layers alternate along b, and its polar axis is c. Space groups are those of the pure oxides. Each phase was tested for a plateau by relaxing its atoms further, towards 0.001 eV/Å, and then its cell if they moved, and any fall of over 0.5 meV per formula unit was kept. The cations are in one fixed quasi-random arrangement. The 4f shell of Gd is held in the core. Coordinations are Hoppe's effective ones, with their weighted bond lengths. PET-MAD tried each compensating vacancy or guest anion on each site in turn, separately in each stress-free phase. With several such vacancies that reaches only a few of their arrangements, so a phase's lowest one may lie several to tens of meV per formula unit under the one that is given. The search for the tetragonal phase leans against forms in which Hf and Zr lose their eighth bond, and of two searches for a sevenfold phase, one that keeps it whole is preferred to one that half collapses. Two cells' levels are lined up by the mean electrostatic potential at their O atoms. There is no vibrational, surface or interface energy.", "known_errors": ["The checks against measurements give mean differences, for r²SCAN+rVV10 unless another method is named. Our marks were set beforehand. A value's is in brackets, and changes between compositions or stresses have to be within 50% of their size, with 80% going the right way.", "The polar phase's lattice constants, against measured ones of HfO2 with Ce, Y or Zr and of ZrO2: 0.6% off on 16 values (mark 1%). This met our marks.", "The HSE06 gap, against a film of Hf0.5Zr0.5O2: 6% too high on 1 value (mark 10%). This met our marks.", "The tetragonal phase's energy over the monoclinic's at 0 K, against the heats of that change in hot HfO2 and ZrO2: 28% too high on 2 values (mark 30%); the change is 98% off. This missed our marks.", "Whether the dopants with which one lab found a high remanent polarisation (Y, La, Sr, Ba, Nd, Sm and Er) favour polar over monoclinic HfO2, at 6.25%, more than those with a low one (Al, Ga, In, Mg, Co and Ni): 42 of 42 pairs go the right way. This met our marks. The order within either group wasn't tested.", "Which way HfO2's phases move with more Y, Sr, Ba, Mg or Ce, against experiment: 5 of 6 go the right way. This met our marks. The wrong one is Mg's.", "Other dopants weren't checked, nor the effects of vacancies or strain.", "VASP's r²SCAN+rVV10 differs by 6% on 23 energies (of 36 meV per formula unit on average).", "In undoped crystals, on 33 energies (of 47 meV per formula unit on average), the differences from the RPA are 6% for r²SCAN+rVV10, 33% for r²SCAN, 13% for PBEsol, 35% for LDA and 50% for HSE06.", "A doped cell's stress-free phases are searched twice, the second time harder. So a lower form may remain.", "Another quasi-random arrangement of the dopants changed 84 energies between phases by 24% on average, and 28 meV per formula unit at most."], "doubts": ["Some of these results are doubtful; see the notes after them."], "energy_over_the_polar_phase_meV_per_formula_unit": {"monoclinic (P2₁/c)": {"r²SCAN+rVV10": -27.9, "r²SCAN": -40.7, "PBEsol": -41.2, "LDA": -29.5, "HSE06": -52.0, "methods_agree_on_the_sign": "yes"}, "antipolar orthorhombic (Pbca)": {"r²SCAN+rVV10": -20.6, "r²SCAN": -15.4, "PBEsol": -14.9, "LDA": -20.3, "HSE06": -12.3, "methods_agree_on_the_sign": "yes"}, "tetragonal (P4₂/nmc)": {"r²SCAN+rVV10": -56.2, "r²SCAN": -46.5, "PBEsol": -51.2, "LDA": -74.3, "HSE06": -45.7, "methods_agree_on_the_sign": "yes"}}, "lowest_of_these": {"r²SCAN+rVV10": "tetragonal", "r²SCAN": "tetragonal", "PBEsol": "tetragonal", "LDA": "tetragonal", "HSE06": "monoclinic"}, "r²SCAN+rVV10_over_the_polar_phase_in_two_other_quasi_random_arrangements_searched_once_meV_per_formula_unit": [{"monoclinic": -7.5, "antipolar": -15.0, "tetragonal": -45.6}, {"monoclinic": -11.3, "antipolar": 1.9, "tetragonal": -38.8}], "changes": {"from": "ZrO2, stress-free", "the monoclinic (P2₁/c) phase's energy over the polar phase's, in meV per formula unit": {"r²SCAN+rVV10": 6.3, "r²SCAN": 9.7, "PBEsol": 11.5, "LDA": 10.0, "HSE06": 10.7, "methods_agree_on_the_sign": "yes"}, "the antipolar orthorhombic (Pbca) phase's energy over the polar phase's, in meV per formula unit": {"r²SCAN+rVV10": -6.8, "r²SCAN": -5.4, "PBEsol": -3.7, "LDA": -7.1, "HSE06": -4.9, "methods_agree_on_the_sign": "yes"}, "the tetragonal (P4₂/nmc) phase's energy over the polar phase's, in meV per formula unit": {"r²SCAN+rVV10": -83.0, "r²SCAN": -76.9, "PBEsol": -77.2, "LDA": -84.4, "HSE06": -77.4, "methods_agree_on_the_sign": "yes"}, "the polar phase's gap, in eV": {"r²SCAN+rVV10": -0.51, "r²SCAN": -0.45, "PBEsol": -0.4, "LDA": -0.43, "HSE06": -0.53, "methods_agree_on_the_sign": "yes"}, "the polar phase's last filled and first empty levels, in eV": {"HSE06": [0.01, -0.53]}}, "phases": {"polar orthorhombic (Pca2₁)": {"search": "PET-MAD relaxed 283 starts, of which 222 kept this phase, and r²SCAN+rVV10 refined 18.", "r²SCAN+rVV10": {"a_b_c_A": [5.288, 5.106, 5.16], "volume_per_cation_site_A3": 34.83, "by_element": {"Y": {"coordination": 6.8, "bond_A": 2.294, "bader_charge_e": 2.25}, "Zr": {"coordination": 6.5, "bond_A": 2.137, "bader_charge_e": 2.68}, "Gd": {"coordination": 6.9, "bond_A": 2.333, "bader_charge_e": 2.22}, "O": {"coordination": 3.3, "bond_A": 2.15, "bader_charge_e": -1.35}}, "mean_anion_shifts_from_fluorite_A": {"tetragonal_along_a": 0.312, "polar_along_c": 0.239, "antipolar_along_c": 0.231}, "rms_shift_from_the_pure_phase_A": 0.17}, "r²SCAN": {"a_b_c_A": [5.303, 5.117, 5.172]}, "PBEsol": {"a_b_c_A": [5.273, 5.094, 5.146]}, "LDA": {"a_b_c_A": [5.222, 5.06, 5.109]}, "gap_eV": {"r²SCAN+rVV10": 3.89, "r²SCAN": 3.95, "PBEsol": 3.47, "LDA": 3.47, "HSE06": 4.99}, "lowest_sites_found": [{"what": "anion vacancy", "bonded_sites": ["Zr", "Zr", "Zr"], "nearest_dopant_A": 3.5, "nearest_vacancy_A": 7.0}, {"what": "anion vacancy", "bonded_sites": ["Zr", "Zr", "Zr"], "nearest_dopant_A": 4.4, "nearest_vacancy_A": 7.0}]}, "monoclinic (P2₁/c)": {"search": "PET-MAD relaxed 171 starts, of which 170 kept this phase, and r²SCAN+rVV10 refined 18.", "r²SCAN+rVV10": {"a_b_c_A": [5.332, 5.18, 5.243], "angles_deg": [90.0, 90.0, 98.8], "volume_per_cation_site_A3": 35.78, "by_element": {"Y": {"coordination": 6.7, "bond_A": 2.281, "bader_charge_e": 2.24}, "Zr": {"coordination": 6.5, "bond_A": 2.136, "bader_charge_e": 2.67}, "Gd": {"coordination": 6.6, "bond_A": 2.312, "bader_charge_e": 2.2}, "O": {"coordination": 3.4, "bond_A": 2.149, "bader_charge_e": -1.35}}}, "r²SCAN": {"a_b_c_A": [5.357, 5.199, 5.247], "angles_deg": [90.0, 90.0, 99.0]}, "PBEsol": {"a_b_c_A": [5.327, 5.176, 5.228], "angles_deg": [90.0, 90.0, 99.2]}, "LDA": {"a_b_c_A": [5.276, 5.135, 5.193], "angles_deg": [90.0, 90.0, 99.1]}, "gap_eV": {"r²SCAN+rVV10": 3.99, "r²SCAN": 4.03, "PBEsol": 3.53, "LDA": 3.5, "HSE06": 5.08}, "last_filled_and_first_empty_levels'_shifts_from_the_polar_phase_eV": {"HSE06": [-0.05, 0.04]}, "lowest_sites_found": [{"what": "anion vacancy", "bonded_sites": ["Gd", "Zr", "Zr"], "nearest_dopant_A": 2.1, "nearest_vacancy_A": 5.5}, {"what": "anion vacancy", "bonded_sites": ["Zr", "Zr", "Zr"], "nearest_dopant_A": 3.6, "nearest_vacancy_A": 5.5}]}, "antipolar orthorhombic (Pbca)": {"search": "PET-MAD relaxed 171 starts, of which 171 kept this phase, and r²SCAN+rVV10 refined 18.", "r²SCAN+rVV10": {"a_b_c_A": [5.245, 5.1, 5.147], "volume_per_cation_site_A3": 34.42, "by_element": {"Y": {"coordination": 6.7, "bond_A": 2.274, "bader_charge_e": 2.25}, "Zr": {"coordination": 6.5, "bond_A": 2.14, "bader_charge_e": 2.68}, "Gd": {"coordination": 7.2, "bond_A": 2.356, "bader_charge_e": 2.22}, "O": {"coordination": 3.4, "bond_A": 2.154, "bader_charge_e": -1.35}}}, "r²SCAN": {"a_b_c_A": [5.259, 5.112, 5.16]}, "PBEsol": {"a_b_c_A": [5.226, 5.091, 5.134]}, "LDA": {"a_b_c_A": [5.18, 5.057, 5.096]}, "gap_eV": {"r²SCAN+rVV10": 4.13, "r²SCAN": 4.15, "PBEsol": 3.65, "LDA": 3.67, "HSE06": 5.24}, "last_filled_and_first_empty_levels'_shifts_from_the_polar_phase_eV": {"HSE06": [-0.04, 0.22]}, "lowest_sites_found": [{"what": "anion vacancy", "bonded_sites": ["Zr", "Zr", "Zr"], "nearest_dopant_A": 4.2, "nearest_vacancy_A": 2.9}, {"what": "anion vacancy", "bonded_sites": ["Zr", "Zr", "Zr", "Zr"], "nearest_dopant_A": 4.5, "nearest_vacancy_A": 2.9}]}, "tetragonal (P4₂/nmc)": {"search": "PET-MAD relaxed 171 starts, of which 171 kept this phase, and r²SCAN+rVV10 refined 18.", "r²SCAN+rVV10": {"a_b_c_A": [5.136, 5.133, 5.159], "volume_per_cation_site_A3": 34.0, "by_element": {"Y": {"coordination": 7.6, "bond_A": 2.312, "bader_charge_e": 2.26}, "Zr": {"coordination": 6.7, "bond_A": 2.154, "bader_charge_e": 2.69}, "Gd": {"coordination": 7.9, "bond_A": 2.376, "bader_charge_e": 2.23}, "O": {"coordination": 3.5, "bond_A": 2.172, "bader_charge_e": -1.36}}, "rms_shift_from_the_pure_phase_A": 0.23, "share_of_Hf_and_Zr_with_eight_bonds_of_those_that_vacancies_allow": 0.81}, "r²SCAN": {"a_b_c_A": [5.15, 5.146, 5.18]}, "PBEsol": {"a_b_c_A": [5.123, 5.119, 5.142]}, "LDA": {"a_b_c_A": [5.077, 5.074, 5.09]}, "gap_eV": {"r²SCAN+rVV10": 4.43, "r²SCAN": 4.44, "PBEsol": 3.9, "LDA": 3.9, "HSE06": 5.57}, "last_filled_and_first_empty_levels'_shifts_from_the_polar_phase_eV": {"HSE06": [-0.03, 0.55]}, "lowest_sites_found": [{"what": "anion vacancy", "bonded_sites": ["Zr", "Zr", "Zr", "Zr"], "nearest_dopant_A": 4.2, "nearest_vacancy_A": 6.3}, {"what": "anion vacancy", "bonded_sites": ["Zr", "Zr", "Zr", "Zr"], "nearest_dopant_A": 4.2, "nearest_vacancy_A": 6.3}]}, "non-polar orthorhombic (Pbcn)": {"search": "PET-MAD relaxed 387 starts, of which 0 kept this phase, and r²SCAN+rVV10 refined 2.", "not_found": "In r²SCAN+rVV10 it relaxed to a structure nearer to the tetragonal phase. It ended 0.15 Å rms from the pure tetragonal phase, with 0 atoms over 0.7 Å from its sites, and 10% of the way to the antipolar phase. That end lies at -18.9 meV per formula unit from the polar phase."}}, "r²SCAN+rVV10_structure_of_the_polar_phase": {"cell_A": [[10.576, 0.0, 0.0], [0.0, 10.211, 0.0], [0.0, 0.0, 10.32]], "fractional_positions": {"Y": "0.0093 0.0053 0.0067; 0.5061 0.5120 0.5043", "Zr": "0.0189 0.0051 0.4997; 0.0037 0.2340 0.2559; 0.9872 0.2397 0.7527; 0.0145 0.5042 0.9992; 0.0091 0.5052 0.5055; 0.9839 0.7399 0.2509; 0.9830 0.7390 0.7527; 0.2387 0.0030 0.2497; 0.2331 0.0082 0.7508; 0.2659 0.2370 0.9970; 0.2700 0.2404 0.5017; 0.2336 0.5061 0.7533; 0.2611 0.7368 0.0003; 0.2445 0.7414 0.5184; 0.5141 0.0046 0.9969; 0.5295 0.0337 0.5042; 0.4827 0.2410 0.2406; 0.4852 0.2474 0.7518; 0.5181 0.5036 0.9959; 0.4872 0.7404 0.2315; 0.7350 0.0109 0.2474; 0.7365 0.0069 0.7429; 0.7562 0.2328 0.9831; 0.7729 0.2480 0.4923; 0.7253 0.5268 0.2606; 0.7361 0.5068 0.7452; 0.7664 0.7375 0.9927; 0.7634 0.7475 0.5017", "Gd": "0.2396 0.5083 0.2603; 0.4892 0.7464 0.7535", "O": "0.1420 0.1417 0.1300; 0.1257 0.1418 0.3796; 0.1373 0.1392 0.6257; 0.1176 0.1445 0.8729; 0.0530 0.4019 0.1735; 0.1729 0.4030 0.4462; 0.0649 0.4055 0.6838; 0.1790 0.4035 0.9311; 0.1249 0.6488 0.1254; 0.1028 0.6433 0.3864; 0.1249 0.6365 0.6330; 0.1145 0.6379 0.8766; 0.0692 0.9089 0.1945; 0.1906 0.9086 0.4267; 0.0738 0.8970 0.6665; 0.1815 0.8969 0.9154; 0.3867 0.1004 0.1227; 0.3788 0.0935 0.3745; 0.3917 0.1184 0.6236; 0.3661 0.1019 0.8729; 0.3293 0.3359 0.1625; 0.4167 0.3442 0.4036; 0.3194 0.3433 0.6752; 0.4324 0.3378 0.9251; 0.3929 0.6031 0.1256; 0.3701 0.6658 0.3838; 0.3634 0.6079 0.6308; 0.3619 0.5990 0.8839; 0.3186 0.8390 0.1804; 0.3264 0.8629 0.6543; 0.4274 0.8389 0.9462; 0.6354 0.1372 0.1172; 0.6259 0.1529 0.3693; 0.6402 0.1540 0.6191; 0.6141 0.1369 0.8678; 0.5969 0.3954 0.1666; 0.6834 0.4080 0.4192; 0.5698 0.4088 0.6854; 0.6811 0.3988 0.9193; 0.6314 0.6455 0.1224; 0.6169 0.6526 0.3660; 0.6422 0.6424 0.6219; 0.6234 0.6305 0.8802; 0.5700 0.9100 0.1749; 0.6653 0.9065 0.4155; 0.5791 0.9196 0.6575; 0.6749 0.8981 0.9122; 0.8750 0.1483 0.1321; 0.8728 0.1040 0.3753; 0.8898 0.1075 0.6236; 0.8591 0.1066 0.8705; 0.9261 0.3494 0.4055; 0.8239 0.3458 0.6647; 0.9251 0.3393 0.9291; 0.8751 0.5989 0.1291; 0.8605 0.6134 0.3800; 0.8834 0.6097 0.6268; 0.8667 0.5990 0.8752; 0.8239 0.8533 0.1642; 0.9271 0.8466 0.4248; 0.8222 0.8452 0.6715; 0.9244 0.8323 0.9190"}}, "notes_on_the_results": {"doubts": ["Of two searches for the stress-free polar phase, before any neutral vacancy was added, the less distorted cell was kept, which lay 16% of the way to another phase or variant. The other, at 28%, was 18 meV per formula unit lower in r²SCAN+rVV10."]}, "run_times": ["one phase's search with PET-MAD, and its r²SCAN+rVV10 relaxations in our DFT code, 20 runs (94 atoms): 652 to 7,126 s each on 8 vCPUs (AMD EPYC, Intel Xeon).", "tighter r²SCAN+rVV10 relaxations of the phases in our DFT code, 12 runs (94 atoms): 41 to 177 s each on 8 vCPUs (AMD EPYC, Intel Xeon).", "r²SCAN+rVV10 single points in our DFT code, with a search for lower electronic states and Bader charges (94 atoms): 1,669 s on 8 vCPUs (Intel Xeon).", "the phases, bands and saddle relaxed again in r²SCAN, in our DFT code, with steps from PET-MAD (94 atoms): 694 s on 8 vCPUs (Intel Xeon).", "tighter r²SCAN relaxations of the phases in our DFT code (94 atoms): 202 s on 8 vCPUs (Intel Xeon).", "r²SCAN single points in our DFT code, with a search for lower electronic states (94 atoms): 537 s on 8 vCPUs (Intel Xeon).", "the phases, bands and saddle relaxed again in PBEsol, in our DFT code, with steps from PET-MAD (94 atoms): 207 s on 8 vCPUs (AMD EPYC).", "tighter PBEsol relaxations of the phases in our DFT code (94 atoms): 133 s on 8 vCPUs (AMD EPYC).", "PBEsol single points in our DFT code, with a search for lower electronic states (94 atoms): 229 s on 8 vCPUs (Intel Xeon).", "the phases, bands and saddle relaxed again in LDA, in our DFT code, with steps from PET-MAD (94 atoms): 247 s on 8 vCPUs (Intel Xeon).", "tighter LDA relaxations of the phases in our DFT code (94 atoms): 138 s on 8 vCPUs (AMD EPYC).", "LDA single points in our DFT code, with a search for lower electronic states (94 atoms): 172 s on 8 vCPUs (Intel Xeon).", "HSE06 single points in our DFT code, with a search for lower electronic states (94 atoms): 1,555 s on 16 vCPUs (Intel Xeon).", "r²SCAN+rVV10 single points in our DFT code, with a search for lower electronic states, 2 runs (94 atoms): 114 to 193 s each on 8 vCPUs (AMD EPYC)."]}